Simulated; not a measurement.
{"formula": "Sr4Bi2O", "space_group": "I4/mmm", "property": "dielectric response", "method": {"name": "r²SCAN perturbation theory for the field, and r²SCAN+rVV10 finite displacements for the vibrations, at 0 K", "program": "dft", "known_error": "In our tests against measurements, in r²SCAN, electronic permittivities of main-group and closed-shell compounds were typically 4% too high (65 crystals)."}, "notes": ["In our tests on crystals that have gaps under 1.5 eV and no Pb or Bi, the electronic permittivity was up to 40% off.", "The indices and the reflectance, at normal incidence, hold well below the gap and above the vibrations, and the polarisability is by Clausius and Mossotti's relation. A single permittivity is a mean over directions, and the single index and the reflectance follow from the mean electronic permittivity. The principal indices are listed lowest first, and the birefringence is their spread.", "Tensors have x along a and y in the plane of a and b, and a Born tensor is that of the atom at its site's listed position, with a row for each direction of the field. An element's sites are numbered in the structure's order.", "The listed frequencies are harmonic, at Γ and transverse, with each degenerate set given once, and a negative one is imaginary. Stability away from Γ wasn't calculated.", "The values leave out spin–orbit coupling.", "The remaining notes are on the crystal's structure and ground state.", "Without spin–orbit coupling, the gap in r²SCAN+rVV10 of a compound of Pb, Bi or Po can be far wider than the real one, as it is in PbTe and Bi₂Te₃.", "With spin–orbit coupling a gap in r²SCAN+rVV10 is usually too narrow, so it needn't be nearer the real one than the gap without."], "values": {"static_permittivity": null, "electronic_permittivity": 8.1, "ionic_permittivity": null, "refractive_index": 2.85, "principal_refractive_indices": [2.77, 2.883, 2.883], "birefringence": 0.113, "reflectance_below_the_gap": 0.23, "electronic_polarisability_Å3_per_formula_unit": 36.6, "static_permittivity_tensor": null, "electronic_permittivity_tensor": [[8.31, 0, 0], [0, 8.31, 0], [0, 0, 7.67]], "born_charges_e": [{"site": "Sr1", "mean": 2.27, "tensor": [[2.63, 0, 0], [0, 2.0, 0], [0, 0, 2.19]]}, {"site": "Sr2", "mean": 2.35, "tensor": [[2.45, 0, 0], [0, 2.45, 0], [0, 0, 2.17]]}, {"site": "Bi", "mean": -3.01, "tensor": [[-3.05, 0, 0], [0, -3.05, 0], [0, 0, -2.93]]}, {"site": "O", "mean": -3.23, "tensor": [[-3.43, 0, 0], [0, -3.43, 0], [0, 0, -2.84]]}], "infrared_active_frequencies_cm-1": [-34, 86, 91, 108, 158, 217, 289], "permittivity_that_each_adds": null, "other_optical_frequencies_cm-1": [56, 86, 95, 97, 110], "highest_polar_longitudinal_frequency_cm-1": 328}, "structure": {"cell": {"a": 5, "c": 17.447}, "sites": [["Sr", "4c", 0, 0.5, 0], ["Sr", "4e", 0, 0, 0.1669], ["Bi", "4e", 0, 0, 0.361], ["O", "2a", 0, 0, 0]], "relaxed_in": "r²SCAN+rVV10", "starting_structure": "a calculated one from the Open Quantum Materials Database"}, "ground_state": {"method": "r²SCAN+rVV10", "program": "dft", "energy_above_hull_meV_per_atom": 0, "magnetic_order": "none"}, "notes_on_the_results": {"notes": ["The static permittivity is too unsure to count as a result. A vibration at Γ is imaginary, at 34i cm⁻¹, so in r²SCAN+rVV10 the crystal would distort, unless zero-point motion or heat holds it. The ions' response holds only at a minimum. Moving the atoms along the vibration at 34i cm⁻¹ would lower the space group to I4mm. From the electrons and the real vibrations alone, the static permittivity would be 17.9 in the plane of a and b and 11.4 along c, with a mean of 15.7.", "The lowest optical vibration's kinetic energy is 56% Sr and 42% O, and the highest one's 94% O.", "By site, the lowest vibration's kinetic energy is 47% Sr2 and 42% O.", "The structure's symmetry forbids piezoelectricity."]}, "run_times": {"this_property": ["r²SCAN+rVV10 finite-difference Γ-point phonons with their ground state, 2 runs (7 atoms): 1.7 min (100 k-points) and 4.5 min (392 k-points) on 16 vCPUs.", "r²SCAN DFPT permittivity and Born charges with their ground state (7 atoms, 100 k-points, 240-point k-mesh for the field's response in a reduced basis): 64 s on 16 vCPUs (AMD EPYC).", "Together these used 1.9 vCPU-hours."]}}